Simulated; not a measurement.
{"formula": "CeZn3", "space_group": "Pnma", "property": "Bader charges", "method": {"name": "r²SCAN, with Bader's analysis of the density", "program": "our DFT code", "known_error": "In our tests on over 100 crystals, our DFT code's and VASP's mean charges of an element differed by 0.01 e in the median, and by about 0.3 e at most, in perchlorates, where our DFT code's match a calculation with all the electrons."}, "notes": ["Sites are numbered by element in the order of the structure's list, and are given only where an element's atoms differ by 0.05 e or more.", "A Bader charge is not an oxidation state: in a salt it's usually smaller, and in an alloy it also counts how the atoms share the space.", "Our own script averages the atoms' charges, and gives any maximum of the density on a bond between two like atoms of a non-metal or metalloid to those atoms.", "Electrons between the atoms, as in an electride, count as an atom's unless the density has a maximum there.", "The remaining notes are on the crystal's structure and ground state.", "r²SCAN leaves the 4f electron of trivalent Ce at the Fermi level, which can make an insulator a metal. A partly filled 4f shell has several states in r²SCAN, and a calculation can end in one that is up to 0.1 eV per atom above the lowest.", "r²SCAN can give a metal moments that are too large, or that the real one lacks, and can choose the wrong order."], "structure": {"cell": {"a": 6.559, "b": 4.57, "c": 10.289}, "sites": [["Ce", "4c", 0.2417, 0.25, 0.1516], ["Zn", "4c", 0.0704, 0.25, 0.8627], ["Zn", "4c", 0.2592, 0.25, 0.4531], ["Zn", "4c", 0.4498, 0.25, 0.8773]], "relaxed_in": "r²SCAN", "starting_structure": "a calculated one from the Materials Project"}, "values": {"mean_charges_e": {"Ce": 1.32, "Zn": -0.44}, "charges_of_unlike_sites_e": {"Zn1": -0.42, "Zn2": -0.51, "Zn3": -0.39}, "mean_basin_volumes_Å3": {"Ce": 21.8, "Zn": 18.4}}, "ground_state": {"method": "r²SCAN", "program": "our DFT code", "energy_above_hull_meV_per_atom": 6, "magnetic_order": "antiferromagnetic"}, "run_times": {"this_property": ["Our DFT code, r²SCAN single point with Bader charges (32 atoms, 144 k-points, spin-polarised): 7.6 min on 16 vCPUs (AMD EPYC)."]}}